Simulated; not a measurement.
{"material": "amorphous Hf₆₂Zr₂₅Sr₁₃ oxide", "family": "amorphous high-κ oxides", "design": {"base": "Hf", "second": "Sr", "second_percent": 13, "third": "Zr", "third_percent": 25, "fourth": null, "fourth_percent": 0, "nitrogen": 0}, "nominal_atomic_percent": {"Hf": 21.6, "O": 65.16, "Sr": 4.53, "Zr": 8.71}, "method": "One cell of this glass, which learned potentials quenched from the melt and DFT then relaxed. One cell's values scatter about the glass's. Springs kept the hot anions from pairing. So fast a quench leaves more disorder than a real glass has, and the composition may really crystallise or unmix. VASP then calculated the cells in r²SCAN+rVV10 at one k-point, without spin. A cell counts as relaxed if no force is over 0.15 eV/Å. A learned potential proposes how the ions follow a strain or a field, and directions in which it slides are pinned. That can leave one cell's modulus a fifth too high. The moduli are Voigt's averages, an upper bound. Neighbours are counted within 1.32 times the cation's usual distance to its three nearest anions, and their means are over the cations. The mean bond length averages each kind of bond's median. The formation energy is from the elements' crystals and molecules, whose runs had their own cutoff and k-meshes, with no correction. The electrons' responses are plain r²SCAN's. The spectrum is of independent electrons on a finer mesh, with the empty bands raised by HSE06's shift. Tauc's line is fitted where α is 30,000 to 200,000 per cm, and no gap is given where it ends well below the cells' lowest transitions. The index is at 633 nm, from ε∞ in a finite field, with that spectrum's dispersion.", "check_against_measurements": {"summary": "Against measurements on dense films and bulk glasses of oxides and oxynitrides, this method's mean error, and its root-mean-square error in a change, were: density 1% low and 5% (45 cases); Young's modulus 18% low and 21% (29 cases); index 1% high and 3% (34 cases); dielectric constant κ 3% low and 37% (76 cases); Tauc gap 13% low and 23% (31 cases, and 1 with no value). Over amorphous materials of all sorts, they were 1% high and 2% for 50 bond lengths, and 1% high and 13% for 53 coordination numbers. No formation energy or thermal conductivity was compared.", "properties": {"density": {"bar": "met", "least_change_taken_as_resolved": "12%"}, "Young's modulus": {"bar": "missed, with an error in a change of 21% (23% among films), against a bar of 11% and 64% for predicting no change", "least_change_taken_as_resolved": "26%"}, "refractive index": {"bar": "missed, with an error in a change of 4.1% among films, against a bar of 3.5% and 19% for predicting no change", "least_change_taken_as_resolved": "7%"}, "dielectric constant κ": {"bar": "missed, with an error in a change of 37% (45% among films), against a bar of 15% and 90% for predicting no change", "least_change_taken_as_resolved": "57%"}, "Tauc gap": {"bar": "missed, with an error in a change of 23%, against a bar of 9% and 39% for predicting no change", "least_change_taken_as_resolved": "26%"}, "mean bond length": {"bar": "missed, with an error in a change of 2.7% among films, against a bar of 2% and 22% for predicting no change", "least_change_taken_as_resolved": "4%"}, "mean coordination number": {"bar": "missed, with an error in a change of 13% (15% among films), against a bar of 10% and 69% for predicting no change", "least_change_taken_as_resolved": "17%"}}}, "atoms_in_the_cell": {"Hf": 22, "O": 66, "Sr": 4, "Zr": 9}, "density_g_per_cm3": 7.557, "youngs_modulus_gpa": 112.411, "mean_coordination": 6.257, "mean_bond_length_angstrom": 2.181, "formation_energy_ev_per_atom": -3.67, "static_dielectric_constant": 17.179, "refractive_index": 2.038, "tauc_gap_ev": 5.522, "bulk_modulus_gpa": 100.36, "shear_modulus_gpa": 42.796, "electronic_dielectric_constant": 4.031, "hse06_gap_between_levels_at_gamma_ev": 5.353, "failures": [], "structure_from_the_learned_potential": {"cubic_cell_side_angstrom": 11.089, "positions_angstrom": {"Hf": [[9.566, 3.223, 8.738], [4.808, 1.349, 4.388], [2.936, 9.396, 2.914], [9.861, 6.543, 8.989], [10.315, 6.343, 5.862], [1.7, 9.092, 5.844], [9.078, 5.533, 0.752], [6.512, 3.398, 1.731], [9.613, 1.626, 0.887], [8.543, 0.439, 3.576], [4.209, 2.856, 9.713], [5.754, 9.562, 4.721], [6.939, 6.973, 6.298], [1.138, 1.118, 3.65], [6.037, 8.635, 9.506], [6.789, 5.369, 9.502], [1.28, 5.152, 10.801], [9.361, 10.443, 9.822], [10.081, 4.091, 3.525], [3.275, 6.79, 8.109], [4.839, 4.426, 6.625], [10.088, 1.287, 6.377]], "O": [[10.381, 0.703, 2.57], [10.869, 8.445, 6.071], [3.632, 4.853, 4.903], [1.556, 5.46, 1.613], [0.387, 5.662, 4.355], [9.272, 10.704, 5.359], [11.078, 5.705, 7.562], [5.063, 11.019, 5.873], [7.467, 4.426, 0.134], [1.918, 6.784, 9.728], [5.515, 2.77, 5.737], [4.15, 7.646, 2.583], [10.852, 6.814, 0.243], [9.766, 5.967, 2.603], [3.209, 4.74, 7.821], [9.229, 1.622, 9.902], [8.323, 6.69, 10.296], [5.637, 3.98, 8.565], [1.668, 8.523, 1.449], [9.396, 2.185, 4.558], [3.76, 8.946, 4.974], [11.077, 10.377, 10.94], [2.211, 10.226, 7.313], [0.75, 1.24, 5.572], [3.194, 1.13, 10.298], [7.693, 3.99, 3.381], [5.255, 6.446, 10.414], [7.522, 6.779, 1.722], [4.16, 1.616, 8.088], [5.923, 7.483, 4.518], [11.03, 2.672, 7.629], [8.411, 2.371, 7.134], [10.433, 8.531, 9.207], [1.558, 10.213, 4.176], [7.463, 9.731, 3.368], [8.585, 7.16, 4.921], [8.492, 10.862, 0.417], [1.971, 7.681, 3.915], [6.546, 7.012, 8.294], [0.721, 3.118, 3.448], [2.937, 1.93, 4.257], [0.485, 2.032, 0.373], [9.408, 4.55, 5.436], [2.325, 0.198, 2.048], [5.495, 10.607, 9.368], [8.891, 7.226, 7.314], [4.783, 6.538, 6.579], [5.893, 8.781, 0.388], [7.821, 1.652, 1.983], [4.204, 8.527, 8.579], [2.799, 3.937, 10.656], [7.88, 9.494, 8.83], [7.124, 9.122, 6.264], [5.234, 4.978, 1.901], [8.478, 4.872, 8.464], [6.769, 4.972, 6.1], [9.641, 3.629, 1.496], [9.878, 10.952, 7.849], [5.574, 2.507, 11.073], [2.312, 7.235, 6.486], [10.238, 8.504, 2.766], [2.383, 9.841, 10.154], [10.459, 4.658, 10.114], [5.153, 2.282, 2.654], [7.013, 1.223, 4.58], [4.74, 10.568, 3.183]], "Sr": [[1.545, 3.697, 6.049], [6.456, 0.89, 7.539], [6.011, 0.124, 0.865], [3.13, 3.792, 2.509]], "Zr": [[3.84, 6.872, 4.65], [1.634, 0.479, 0.229], [9.113, 9.294, 6.885], [7.618, 3.259, 5.242], [5.522, 6.899, 1.275], [0.937, 8.526, 10.623], [3.562, 10.773, 8.705], [8.449, 7.916, 3.111], [0.567, 7.026, 2.583]]}}, "structure_relaxed_by_dft": {"cubic_cell_side_angstrom": 11.059, "positions_angstrom": {"Hf": [[9.537, 3.224, 8.704], [4.794, 1.334, 4.375], [2.927, 9.374, 2.903], [9.828, 6.525, 8.966], [10.294, 6.319, 5.852], [1.703, 9.047, 5.824], [9.048, 5.521, 0.754], [6.493, 3.389, 1.721], [9.596, 1.626, 0.884], [8.522, 0.429, 3.559], [4.182, 2.875, 9.652], [5.738, 9.519, 4.717], [6.925, 6.945, 6.283], [1.139, 1.104, 3.626], [6.032, 8.623, 9.474], [6.767, 5.347, 9.479], [1.264, 5.133, 10.774], [9.336, 10.429, 9.795], [10.055, 4.084, 3.517], [3.292, 6.766, 8.109], [4.842, 4.409, 6.607], [10.063, 1.285, 6.355]], "O": [[10.358, 0.693, 2.563], [10.84, 8.408, 6.05], [3.621, 4.831, 4.903], [1.547, 5.459, 1.613], [0.378, 5.644, 4.334], [9.242, 10.678, 5.346], [11.052, 5.674, 7.559], [5.053, 10.983, 5.87], [7.451, 4.394, 0.123], [1.914, 6.766, 9.706], [5.495, 2.758, 5.708], [4.123, 7.63, 2.587], [10.809, 6.799, 0.242], [9.722, 5.964, 2.606], [3.237, 4.698, 7.863], [9.208, 1.622, 9.876], [8.285, 6.675, 10.267], [5.66, 3.943, 8.524], [1.664, 8.513, 1.45], [9.376, 2.179, 4.537], [3.751, 8.915, 4.98], [11.042, 10.366, 10.921], [2.176, 10.194, 7.294], [0.755, 1.23, 5.548], [3.194, 1.145, 10.249], [7.669, 3.989, 3.364], [5.205, 6.413, 10.371], [7.482, 6.749, 1.708], [4.134, 1.623, 8.033], [5.906, 7.443, 4.498], [11.014, 2.659, 7.616], [8.394, 2.369, 7.115], [10.398, 8.52, 9.174], [1.561, 10.186, 4.166], [7.436, 9.7, 3.363], [8.57, 7.135, 4.915], [8.459, 10.834, 0.424], [1.958, 7.669, 3.922], [6.524, 6.994, 8.276], [0.722, 3.107, 3.428], [2.929, 1.935, 4.247], [0.499, 2.058, 0.374], [9.379, 4.532, 5.426], [2.339, 0.217, 2.042], [5.491, 10.592, 9.347], [8.863, 7.199, 7.297], [4.777, 6.515, 6.572], [5.869, 8.753, 0.39], [7.808, 1.661, 1.977], [4.201, 8.52, 8.542], [2.786, 3.928, 10.654], [7.861, 9.474, 8.8], [7.097, 9.084, 6.253], [5.211, 4.959, 1.907], [8.446, 4.874, 8.426], [6.76, 4.949, 6.084], [9.619, 3.626, 1.495], [9.861, 10.927, 7.827], [5.548, 2.526, 11.018], [2.309, 7.191, 6.489], [10.203, 8.494, 2.753], [2.375, 9.822, 10.125], [10.412, 4.646, 10.09], [5.141, 2.249, 2.625], [6.997, 1.219, 4.564], [4.73, 10.536, 3.179]], "Sr": [[1.567, 3.648, 6.021], [6.449, 0.891, 7.528], [5.972, 0.136, 0.869], [3.111, 3.757, 2.474]], "Zr": [[3.819, 6.842, 4.644], [1.642, 0.494, 0.217], [9.096, 9.265, 6.873], [7.596, 3.245, 5.221], [5.478, 6.88, 1.268], [0.927, 8.511, 10.592], [3.549, 10.746, 8.659], [8.418, 7.88, 3.099], [0.559, 7.015, 2.582]]}}, "run_times": ["melt and quench on the learned potential PET-MAD-S 1.6 (with VASP's single points, to correct its pressure), 6 runs (100 to 103 atoms): 5,939 to 6,882 s each on 4 vCPUs (Intel Xeon).", "r²SCAN+rVV10 relaxation in VASP, 6 runs (100 to 103 atoms): 368 to 2,148 s each on 16 vCPUs (AMD EPYC, Intel Xeon).", "r²SCAN response to a field in VASP, 4 runs (101 to 103 atoms): 888 to 1,944 s each on 16 vCPUs (AMD EPYC, Intel Xeon).", "r²SCAN+rVV10 force constants in VASP, 4 runs (101 to 103 atoms): 550 to 1,330 s each on 16 vCPUs (AMD EPYC).", "r²SCAN+rVV10 elastic constants in VASP, 6 runs (100 to 103 atoms): 977 to 1,794 s each on 16 vCPUs (AMD EPYC, Intel Xeon).", "HSE06 levels in VASP, 4 runs (101 to 103 atoms): 269 to 407 s each on 16 vCPUs (AMD EPYC).", "r²SCAN optical spectrum in VASP, 4 runs (101 to 103 atoms): 460 to 800 s each on 16 vCPUs (AMD EPYC, Intel Xeon)."]}